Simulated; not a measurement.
{"formula": "CuInAl4Se8", "space_group": "C2", "property": "relaxed structure and formation energy", "method": {"name": "r²SCAN", "program": "dft", "known_error": "On compounds other than oxides and halides in our tests, it missed measured formation enthalpies by 0.06 eV per atom and volumes by 1.6% on average. Its competing phases and elements may have used any of our builds. Put on one zero, their energies agreed within 0.13 meV per atom in nine of ten, but about one magnetic run in fifty ended in another state."}, "notes": ["A learned potential took the relaxation's first steps, and DFT finished it. No distortion of lower symmetry was looked for, except any that an order of spins or orbitals brings, so the crystal may be unstable against one.", "The hull is built from a list of measured and predicted phases of these elements, in the same method. Most of those were relaxed by a learned potential and then loosely by DFT, which in a few left the potential's cell as it was.", "In our tests the cohesive energies of 22 transition metals missed by 0.4 eV per atom on average, and a compound carries its elements' errors in proportion.", "A label such as Al1 counts that element's sites, in the structure's order.", "Our list of phases has no other structure of this formula, so none was compared.", "r²SCAN puts Cu's and Ag's filled d levels too high, so such a compound's gap is typically 0.6 to 1.1 eV too narrow, and can close."], "structure": {"cell": {"a": 7.99, "b": 10.883, "c": 7.978, "beta": 90.19}, "sites": [["Cu", "2a", 0, 0, 0], ["In", "2b", 0, 0.5038, 0.5], ["Al", "2a", 0, 0.5122, 0], ["Al", "2b", 0, 0.9911, 0.5], ["Al", "4c", 0.2408, 0.7522, 0.2392], ["Se", "4c", 0.0049, 0.3655, 0.233], ["Se", "4c", 0.0053, 0.8722, 0.7486], ["Se", "4c", 0.2315, 0.139, 0.4965], ["Se", "4c", 0.2495, 0.6289, 0.9953]], "relaxed_in": "r²SCAN", "before_relaxation": {"source": "a guess, made by putting other elements into another crystal's structure, and relaxing or resizing it with learned potentials", "space_group": "C2", "cell": {"a": 8.016, "b": 10.866, "c": 8.001, "beta": 90.24}, "sites": [["Cu", "2a", 0, 0, 0], ["In", "2b", 0, 0.5019, 0.5], ["Al", "2a", 0, 0.5107, 0], ["Al", "2b", 0, 0.9913, 0.5], ["Al", "4c", 0.2395, 0.7514, 0.2397], ["Se", "4c", 0.0035, 0.3641, 0.2334], ["Se", "4c", 0.0059, 0.872, 0.748], ["Se", "4c", 0.2328, 0.1379, 0.4969], ["Se", "4c", 0.2487, 0.6284, 0.9955]]}}, "values": {"formation_energy_eV_per_atom": -0.884, "energy_above_hull_meV_per_atom": 0, "cohesive_energy_eV_per_atom": 3.8, "band_gap_eV": 0.96, "gap_is_direct": true, "least_direct_gap_eV": 0.96, "density_g_per_cm3": 4.39, "volume_Å3_per_atom": 24.78, "magnetic_order": "none", "dimensions_of_bonding": 3, "is_polar": true, "nearest_neighbours_Å": {"Al–Se": 2.36, "Cu–Se": 2.44, "In–Se": 2.6}, "neighbours": {"Cu": "4 Se at 2.44 Å [CuSe₄ tetrahedron]", "In": "4 Se (2 at 2.60 and 2 at 2.61 Å) [InSe₄ tetrahedron]", "Al1, Al2 and Al3": "4 Se at 2.36 to 2.45 Å [AlSe₄ tetrahedron, angles 98 to 116°]", "Se1 and Se3": "2 Al at 2.44 to 2.45 Å and 1 In at 2.60 to 2.61 Å", "Se2 and Se4": "2 Al at 2.36 to 2.37 Å and 1 Cu at 2.44 Å"}, "shortest_distances_of_other_pairs_Å": {"Al–Al": 3.76, "Cu–Al": 3.82, "In–Al": 3.92}, "lowest_mixture_of_other_formulas": [{"formula": "CuAl5Se8", "space_group": "C2", "share_of_atoms": 0.5, "formation_energy_eV_per_atom": -0.935, "structure_is_by_analogy": true}, {"formula": "InAlSe3", "space_group": "P6_1", "share_of_atoms": 0.357, "formation_energy_eV_per_atom": -0.865, "structure_is_from": "the Materials Project"}, {"formula": "CuAlSe2", "space_group": "I-42d", "share_of_atoms": 0.143, "formation_energy_eV_per_atom": -0.753, "structure_is_from": "the Materials Project"}], "energy_above_that_mixture_meV_per_atom": 0}, "notes_on_the_results": {"notes": ["Through its 4 Se, Cu shares corners with 8 Al. Through its 4 Se, In shares corners with 8 Al. Through its 4 Se, each Al shares corners with 2 Cu, 2 In and 4 Al (Al–Se–Al 105 to 113°).", "The formation energy is relative to fcc Cu, tetragonal In, fcc Al and trigonal Se.", "The relaxed crystal is itself among the listed phases, one built by analogy with a form of AgInAl₄Se₈.", "No moments survive from a start with parallel spins.", "The band gap is direct, at Γ."]}, "run_times": {"relaxation_and_ground_state": ["The learned potential PET-MAD, first guess at the structure, which DFT may not use (14 atoms): 15 s on 4 vCPUs (AMD EPYC).", "r²SCAN single point (14 atoms, 30 k-points, spin-polarised): 37 s on 4 vCPUs (AMD EPYC).", "r²SCAN single point (14 atoms, 128 k-points): 16 s on 16 vCPUs (AMD EPYC).", "r²SCAN relaxation (14 atoms, 60 k-points, 4 steps): 20 s on 16 vCPUs (AMD EPYC).", "r²SCAN single point with band energies (14 atoms, 60 k-points, bands at 135 k-points): 37 s on 16 vCPUs (AMD EPYC).", "r²SCAN single point with band energies (14 atoms, 60 k-points, bands at 21 k-points): 49 s on 4 vCPUs (AMD EPYC).", "Together these used 26 vCPU-minutes."]}}